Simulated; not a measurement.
{"formula": "HfPd5Al4", "space_group": "P4/mmm", "property": "relaxed structure and formation energy", "method": {"name": "r²SCAN", "program": "dft", "known_error": "On alloys and other crystals with few anions or none in our tests, it missed measured formation enthalpies by 0.05 eV per atom and volumes by 1.5% on average. Its competing phases and elements may have used any of our builds. Put on one zero, their energies agreed within 0.13 meV per atom in nine of ten, but about one magnetic run in fifty ended in another state."}, "notes": ["A learned potential took the relaxation's first steps, and DFT finished it. No distortion of lower symmetry was looked for, except any that an order of spins or orbitals brings, so the crystal may be unstable against one.", "The values with spin–orbit coupling rest on a further run, with no atom moved and the spins started along c. All the others leave it out.", "The hull is built from a list of measured and predicted phases of these elements, in the same method. Most of those were relaxed by a learned potential and then loosely by DFT, which in a few left the potential's cell as it was.", "In our tests the cohesive energies of 22 transition metals missed by 0.4 eV per atom on average, and a compound carries its elements' errors in proportion.", "The states at the Fermi level are averaged over about 0.1 eV.", "A label such as Pd1 counts that element's sites, in the structure's order.", "The formation energy is relative to hcp Hf, fcc Pd (ferromagnetic in r²SCAN, unlike the real metal; the moments lower that metal by about 10 meV per Pd atom) and fcc Al.", "Our list of phases has no other structure of this formula, so none was compared."], "caution": "Some of these results are doubtful; see the notes after them.", "structure": {"cell": {"a": 3.04, "c": 16.139}, "sites": [["Hf", "1a", 0, 0, 0], ["Pd", "1d", 0.5, 0.5, 0.5], ["Pd", "2h", 0.5, 0.5, 0.1222], ["Pd", "2h", 0.5, 0.5, 0.3094], ["Al", "2g", 0, 0, 0.2136], ["Al", "2g", 0, 0, 0.4051]], "relaxed_in": "r²SCAN", "before_relaxation": {"source": "a calculated one from the Alexandria database", "space_group": "P4/mmm", "cell": {"a": 3.097, "c": 15.897}, "sites": [["Hf", "1a", 0, 0, 0], ["Pd", "1d", 0.5, 0.5, 0.5], ["Pd", "2h", 0.5, 0.5, 0.1221], ["Pd", "2h", 0.5, 0.5, 0.311], ["Al", "2g", 0, 0, 0.2144], ["Al", "2g", 0, 0, 0.4054]]}}, "values": {"formation_energy_eV_per_atom": -0.839, "energy_above_hull_meV_per_atom": 50, "cohesive_energy_eV_per_atom": 4.96, "band_gap_eV": 0.0, "states_at_fermi_level_per_eV_per_atom": 0.42, "unenhanced_sommerfeld_coefficient_mJ_per_K2_per_mol_of_atoms": 1.0, "density_g_per_cm3": 9.11, "volume_Å3_per_atom": 14.91, "magnetic_order": "antiferromagnetic", "kind_of_order_is_decided_in_this_method": false, "net_moment_μB_per_formula_unit": 0.0, "formation_energy_with_spin_orbit_eV_per_atom": -0.837, "band_gap_with_spin_orbit_eV": 0.0, "states_at_fermi_level_with_spin_orbit_per_eV_per_atom": 0.42, "dimensions_of_bonding": 3, "is_polar": false, "nearest_neighbours_Å": {"Pd–Al": 2.61, "Hf–Pd": 2.92}, "neighbours": {"Hf": "8 Pd at 2.92 Å and 4 Hf at 3.04 Å", "Pd1": "8 Al at 2.64 Å and 6 Pd (4 at 3.04 and 2 at 3.08 Å)", "Pd2": "4 Al at 2.61 Å, 4 Hf at 2.92 Å and 5 Pd (1 at 3.02 and 4 at 3.04 Å)", "Pd3": "8 Al at 2.65 Å and 6 Pd (1 at 3.02, 4 at 3.04 and 1 at 3.08 Å)", "Al1": "8 Pd (4 at 2.61 and 4 at 2.65 Å) and 5 Al (4 at 3.04 and 1 at 3.09 Å)", "Al2": "8 Pd (4 at 2.64 and 4 at 2.65 Å) and 6 Al (4 at 3.04, 1 at 3.06 and 1 at 3.09 Å)"}, "shortest_distances_of_other_pairs_Å": {"Hf–Al": 3.45}, "lowest_mixture_of_other_formulas": [{"formula": "PdAl", "space_group": "P2_13", "share_of_atoms": 0.6, "formation_energy_eV_per_atom": -0.926, "structure_is_from": "the Materials Project"}, {"formula": "Pd2HfAl", "space_group": "Fm-3m", "share_of_atoms": 0.4, "formation_energy_eV_per_atom": -0.834, "structure_is_from": "the Materials Project"}], "energy_above_that_mixture_meV_per_atom": 50}, "notes_on_the_results": {"notes": ["The magnetic order is undecided, since the lowest states are too close to rank with confidence. DFT often gives a metal weak moments that the real one lacks, so this one's may not be real."]}, "run_times": {"relaxation_and_ground_state": ["The learned potential PET-MAD, first guess at the structure, which DFT may not use (10 atoms): 14 s on 4 vCPUs (AMD EPYC).", "r²SCAN single point, 4 runs (10 atoms): from 8 s (64 k-points, spin-polarised) to 32 s (576 k-points, spin-polarised) on 4 vCPUs (AMD EPYC), summing to 72 s.", "r²SCAN single point, 5 runs (spin-polarised): from 22 s (20 atoms, 128 k-points, light settings) to 67 s (40 atoms, 64 k-points, light settings) on 16 vCPUs (AMD EPYC), summing to 2.7 min.", "r²SCAN relaxation (10 atoms, 288 k-points, spin-polarised, 6 steps): 16 s on 16 vCPUs (AMD EPYC).", "r²SCAN single point, 2 runs (20 atoms, 128 k-points, spin-polarised, light settings): 22 to 23 s each on 16 vCPUs (AMD EPYC).", "r²SCAN single point with band energies (20 atoms, 288 k-points, bands at 119 k-points, spin-polarised): 48 s on 16 vCPUs (AMD EPYC).", "r²SCAN single point with density of states (20 atoms, 98 k-points, 784-point k-mesh for the density of states, spin-polarised): 34 s on 16 vCPUs (AMD EPYC).", "r²SCAN+SOC single point with density of states (20 atoms, 98 k-points, 784-point k-mesh for the density of states): 1.9 min on 16 vCPUs (AMD EPYC).", "Together these used 1.9 vCPU-hours."]}}